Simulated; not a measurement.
{"formula": "Sr8Al", "space_group": "I4/mmm", "property": "plasma frequency and Fermi velocity", "method": {"name": "r²SCAN", "program": "The DFT code and BoltzTraP2 26.3.1", "known_error": "In our tests on 28 metals, its plasma frequencies missed the measured ones by 13% in the median and were mostly too high, most of all in the magnets Fe and FeSn, at 1.7 and 2.6 times the measured."}, "notes": ["BoltzTraP2 interpolated the bands from 150 irreducible k-points. The sums over the Fermi surface are at 300 K, without spin–orbit coupling. The plasma frequency is Drude's, unscreened. All electrons are taken to have one mean free path λ, which isn't calculated. Correlations that make electrons heavier are left out."], "caution": "The crystal's structure or ground state is in some doubt; see the notes after the results.", "values": {"plasma_frequency_eV": 2.27, "rms_fermi_velocity_1e5_m_per_s": 3.43, "resistivity_times_mean_free_path_1e-16_ohm_m2": 35.2, "lowest_plasma_frequency_eV": 2.27, "highest_plasma_frequency_eV": 2.28, "resistivity_times_mean_free_path_along_best_axis_1e-16_ohm_m2": 34.6, "resistivity_times_mean_free_path_along_worst_axis_1e-16_ohm_m2": 35.6}, "structure": {"cell": {"a": 12.311, "c": 5.698}, "sites": [["Sr", "8h", 0.3475, 0.3475, 0], ["Sr", "8i", 0.32, 0, 0], ["Al", "2a", 0, 0, 0]], "relaxed_in": "r²SCAN", "starting_structure": "a calculated one from the Alexandria database"}, "ground_state": {"method": "r²SCAN", "program": "dft", "energy_above_hull_meV_per_atom": 105, "magnetic_order": "none"}, "notes_on_the_results": {"notes": ["The plasma frequency is 2.27 eV in the ab plane and 2.28 along c, with a root mean square of 2.27. On their own k-mesh, these sums have 0.81 states per eV and atom at the Fermi level.", "The resistivity times λ is 35.6 × 10⁻¹⁶ Ω m² in the ab plane and 34.6 along c, with a harmonic mean of 35.2.", "The remaining notes are on the crystal's structure and ground state.", "Started from a learned potential's guess instead, DFT relaxes the crystal into another form, with space group I4/mmm and 49.65 Å³ per atom, which is 25 meV per atom lower, and which the energy above the hull doesn't count."]}, "run_times": {"this_property": ["r²SCAN single point with band energies (9 atoms, 160 k-points, bands at 29 k-points): 20 s on 4 vCPUs (Intel Xeon).", "r²SCAN single point with band energies, 4 runs (9 atoms, 160 k-points): from 11 s (bands at 150 k-points) to 31 s (bands at 320 k-points) on 16 vCPUs, summing to 94 s.", "BoltzTraP2, band interpolation and Boltzmann transport, 3 runs (9 atoms, 8 bands): from 2 s (29 irreducible k-points) to 3 s (150 irreducible k-points) on 4 vCPUs (AMD EPYC), summing to 8 s.", "Together these used 27 vCPU-minutes."]}}